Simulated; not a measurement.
{"material": "amorphous Si₇₀Na₃₀ oxide", "nominal_atomic_percent": {"Na": 11.76, "O": 60.78, "Si": 27.45}, "how_its_cells_were_made": "The learned potential PET-MAD-S 1.6 cooled 6 melts of about 102 atoms (starting temperature 3600 to 4100 K) at 79 to 90 K/ps, with its pressure corrected to DFT's, to 45% of their starting temperature, and then to 300 K in a few ps. VASP, in r²SCAN+rVV10 without spin, then relaxed each glass's atoms and volume at 0 K. Springs kept the hot anions from pairing. So fast a quench leaves more disorder than a real glass has, and the composition may really crystallise or unmix.", "cell": "Number 1 of 6. One cell's values scatter about the glass's.", "atoms_in_the_cell": {"Na": 12, "O": 62, "Si": 28}, "structure": {"method": "A learned potential's quench, last relaxed in r²SCAN+rVV10 by our DFT code.", "cubic_cell_side_angstrom": 11.352, "positions_angstrom": {"Na": [[5.35, 9.92, 9.36], [7.86, 2.24, 3.26], [6.88, 9.92, 2.33], [4.65, 3.3, 2.52], [6.84, 0.96, 0.19], [7.34, 3.9, 5.94], [3.45, 0.87, 8.35], [4.21, 5.8, 8.31], [10.56, 4.62, 8.85], [3.05, 9.07, 10.94], [8.9, 7.24, 8.25], [2.18, 3.81, 6.07]], "O": [[11.01, 4.32, 6.32], [2.0, 9.14, 3.43], [2.16, 7.11, 8.04], [10.21, 10.2, 7.99], [6.58, 4.0, 3.82], [3.45, 3.13, 4.38], [1.81, 8.73, 6.0], [4.56, 8.56, 4.09], [6.09, 6.46, 4.75], [10.97, 6.84, 8.8], [3.81, 1.35, 1.3], [10.36, 2.49, 10.79], [1.5, 4.53, 10.34], [1.39, 1.47, 0.25], [0.98, 11.02, 4.99], [1.02, 9.15, 9.22], [7.4, 2.92, 9.36], [7.04, 10.84, 5.76], [9.1, 9.59, 10.27], [11.29, 0.14, 9.91], [8.67, 8.7, 6.09], [1.65, 7.13, 10.62], [4.84, 7.6, 9.48], [8.46, 0.57, 9.12], [3.38, 2.56, 10.35], [3.65, 0.51, 3.8], [3.41, 7.67, 1.85], [6.25, 5.3, 9.96], [0.0, 5.02, 3.74], [4.09, 10.11, 2.01], [7.61, 9.64, 8.12], [0.18, 1.85, 6.14], [2.75, 1.29, 6.14], [3.31, 11.25, 10.44], [5.32, 11.35, 7.71], [3.82, 6.97, 6.08], [10.25, 4.03, 1.53], [7.45, 7.61, 10.18], [8.62, 8.17, 3.63], [4.89, 5.6, 2.61], [1.33, 6.16, 5.67], [8.21, 5.13, 8.15], [10.01, 6.61, 5.38], [10.07, 6.61, 2.09], [5.62, 7.01, 0.56], [7.27, 1.75, 7.04], [2.96, 3.99, 8.13], [6.03, 0.6, 2.45], [5.3, 1.55, 5.5], [1.07, 2.37, 9.14], [1.0, 5.62, 1.38], [3.42, 5.52, 0.43], [7.46, 6.17, 2.48], [6.0, 8.47, 6.35], [8.79, 4.57, 10.74], [8.34, 8.37, 1.16], [1.26, 11.22, 7.62], [9.17, 2.79, 5.09], [10.94, 8.89, 4.56], [6.69, 10.0, 11.28], [8.18, 2.45, 1.03], [9.62, 2.57, 7.76]], "Si": [[7.28, 9.45, 6.53], [3.8, 1.7, 4.9], [0.98, 7.51, 9.15], [8.21, 1.97, 8.32], [1.09, 9.45, 4.73], [7.83, 8.94, 11.07], [10.99, 5.28, 2.18], [11.22, 5.53, 5.26], [4.36, 6.45, 1.36], [6.14, 0.66, 6.55], [2.32, 3.42, 9.43], [9.3, 3.34, 0.39], [6.32, 5.48, 3.44], [7.66, 4.55, 9.52], [1.25, 0.68, 6.21], [9.59, 8.1, 4.92], [1.86, 5.71, 0.03], [0.3, 10.5, 8.7], [3.5, 8.9, 2.9], [10.23, 2.83, 6.22], [8.62, 7.26, 2.28], [5.11, 7.61, 5.3], [2.25, 7.25, 6.45], [5.98, 6.9, 10.31], [2.99, 1.22, 11.25], [4.48, 0.33, 2.4], [8.85, 10.38, 8.89], [0.31, 1.64, 10.41]]}}, "density": {"method": "The volume that VASP's r²SCAN+rVV10 gave after the learned potential's quench.", "known_error": "It was 4% from the measured density (root mean square) in 45 oxide glasses and dense films.", "g_per_cm3": 2.33}, "thermal_conductivity": {"method": "Calculated by the harmonic theory of Allen and Feldman, in r²SCAN+rVV10 without spin, by our plane-wave PAW DFT code. That relaxed the cell's atoms again at its volume, to 0.003 eV/Å, and found its force constants by perturbation theory, at 500 eV and Γ. They were interpolated to 4×4×4 wavevectors, with the long-ranged forces of the Born charges. A mode's diffusivity sums its couplings to the others by the heat flux, and we gave that sum's delta function a Gaussian's standard deviation of 1.3 meV, which is four spacings of the lower half of the modes. The modes have Bose–Einstein statistics, and the structure is frozen at every temperature. Anharmonicity, the long free paths of sound waves, any electrons' heat and a film's interfaces are left out.", "known_error": "It usually reads low, and it failed its check on films. For about 55 bulk oxide glasses at room temperature, it gave a median 0.8 of the measured value, and 0.65 to 1.1 for eight in ten. About a quarter of those were measured as diffusivities, which we multiplied by our own heat capacities. For 19 oxide and nitride films the median was 0.8 too, but that range was 0.5 to 1.6, and it predicted the changes between one laboratory's films no better than assuming none. In–Zn and In–Ga–Zn oxides read 0.45 to 0.75, and no oxide of Hf or Zr could be checked. Other temperatures are nearly unchecked, and the cold values can be much lower still, as Si₃N₄'s was at 100 K.", "at_300_k_w_per_m_k": 0.851, "along_x_y_and_z_at_300_k_w_per_m_k": [0.873, 0.89, 0.791], "by_temperature_w_per_m_k": {"100 K": 0.449, "150 K": 0.609, "200 K": 0.717, "250 K": 0.794, "300 K": 0.851, "400 K": 0.93, "500 K": 0.98, "600 K": 1.01}}, "dielectric_response": {"method": "Perturbation theory in r²SCAN+rVV10 by our DFT code, on a shifted 2×2×2 mesh, with the ions' part from the harmonic modes at Γ. One soft mode can dominate that part in a cell.", "known_error": "These weren't themselves checked against measurements. In 356 oxide cells both constants were a median 2% above those of a method in VASP, whose static constant erred by about 25% against measured oxides. That one was 1.6 to 1.8 times too high for five of nine films with much La or Zr, and only 0.4 to 0.6 of the four highest measured constants, those of Nb₂O₅, SrTa₂O₆, LaLuO₃ and a bismuth borate.", "electronic_dielectric_constant": 2.2, "static_dielectric_constant": 5.87, "mean_born_charges_e": {"Na": 1.06, "O": -1.61, "Si": 3.12}}, "run_times": ["r²SCAN+rVV10 relaxation, perturbation theory with a field and Allen–Feldman sums in our DFT code (102 atoms): 376 s on 16 vCPUs (AMD EPYC)."]}